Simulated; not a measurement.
{"material": "amorphous Ti₅₆Ta₁₈Si₁₄Zr₁₂", "nominal_atomic_percent": {"Si": 14.0, "Ta": 18.0, "Ti": 56.0, "Zr": 12.0}, "how_its_cells_were_made": "The learned potential PET-MAD-S 1.6 cooled 6 melts of about 100 atoms (starting temperature 2300 to 2700 K) at 26 to 30 K/ps, with its pressure corrected to DFT's, to 45% of their starting temperature, and then to 300 K in a few ps. VASP, in r²SCAN at one k-point, without spin, then relaxed each glass's atoms and volume at 0 K. So fast a quench leaves more disorder than a real glass has, and the composition may really crystallise or unmix.", "cell": "Number 3 of 6. One cell's values scatter about the glass's.", "atoms_in_the_cell": {"Si": 14, "Ta": 18, "Ti": 56, "Zr": 12}, "structure": {"method": "A learned potential's quench, relaxed in r²SCAN by VASP.", "cubic_cell_side_angstrom": 12.078, "positions_angstrom": {"Si": [[8.68, 5.51, 10.29], [7.35, 3.88, 1.92], [6.16, 5.36, 7.17], [8.59, 1.38, 9.72], [0.42, 1.4, 3.54], [6.85, 10.66, 4.0], [4.06, 1.25, 7.6], [11.89, 8.29, 11.96], [1.74, 11.81, 10.52], [4.89, 3.55, 11.03], [0.18, 4.15, 0.25], [4.78, 9.98, 11.7], [3.54, 6.61, 8.52], [10.11, 9.87, 6.03]], "Ta": [[4.27, 3.92, 8.36], [0.42, 8.77, 2.34], [1.91, 2.85, 7.46], [4.12, 11.58, 3.78], [7.79, 3.85, 8.64], [1.12, 7.21, 9.91], [9.92, 3.5, 1.47], [6.49, 12.06, 11.19], [2.86, 1.8, 2.79], [3.82, 5.29, 5.86], [10.25, 3.4, 10.62], [2.02, 9.6, 4.46], [1.71, 6.54, 3.96], [10.16, 0.88, 2.69], [1.48, 3.42, 4.98], [0.49, 10.38, 6.76], [9.39, 7.33, 5.92], [11.27, 6.1, 2.24]], "Ti": [[10.47, 5.56, 8.45], [1.33, 5.48, 7.58], [8.17, 2.73, 4.18], [8.76, 1.86, 7.12], [9.18, 9.28, 8.43], [11.39, 1.07, 5.98], [9.67, 8.24, 1.3], [6.86, 8.25, 2.74], [3.96, 7.77, 10.89], [9.48, 7.94, 10.56], [2.36, 7.72, 6.39], [7.69, 1.31, 1.38], [1.55, 0.28, 8.02], [2.99, 1.93, 10.0], [7.5, 3.32, 11.45], [5.97, 1.87, 9.33], [11.57, 1.18, 9.58], [4.06, 2.36, 5.2], [1.99, 0.39, 5.28], [8.45, 10.81, 1.83], [11.17, 10.71, 0.87], [6.65, 9.21, 9.88], [11.62, 8.11, 4.78], [8.46, 5.94, 0.64], [7.53, 9.62, 6.29], [0.72, 3.89, 2.62], [8.61, 4.62, 6.16], [3.55, 10.72, 6.64], [9.22, 9.23, 3.82], [10.03, 11.69, 7.87], [2.0, 9.65, 11.87], [9.81, 1.06, 12.0], [5.28, 2.45, 1.37], [2.71, 3.35, 0.48], [2.99, 5.19, 10.54], [11.04, 6.0, 11.32], [5.97, 4.44, 4.12], [11.65, 7.9, 7.67], [5.85, 10.98, 1.7], [6.76, 8.34, 0.24], [11.23, 3.25, 7.52], [8.76, 12.05, 5.0], [4.49, 6.68, 3.43], [6.27, 1.11, 3.6], [7.18, 11.57, 8.41], [7.99, 6.92, 8.1], [11.53, 10.93, 4.09], [6.77, 7.01, 5.35], [11.57, 5.41, 5.49], [10.61, 3.28, 4.3], [6.27, 2.77, 6.53], [3.38, 4.47, 2.99], [0.76, 3.78, 9.84], [1.6, 11.31, 2.34], [5.94, 0.03, 6.01], [5.34, 8.32, 7.7]], "Zr": [[11.77, 10.12, 9.82], [5.27, 5.55, 0.85], [8.72, 5.8, 3.47], [0.54, 1.43, 0.41], [6.01, 5.97, 10.04], [4.83, 8.94, 4.91], [8.97, 10.76, 10.84], [1.87, 6.44, 0.85], [3.65, 8.92, 1.91], [4.34, 11.26, 9.39], [3.66, 0.27, 0.38], [2.45, 9.29, 8.78]]}}, "density": {"method": "The volume that VASP's r²SCAN gave after the learned potential's quench.", "known_error": "Against 31 measured amorphous metals it was 3% high on average, and its root-mean-square error in a change was 9%.", "g_per_cm3": 7.0}, "resistivity": {"method": "Calculated by the Kubo–Greenwood formula, in r²SCAN without spin, by our plane-wave PAW DFT code, at 500 eV on a shifted 3×3×3 mesh. The formula's delta function is broadened to a half-width of 0.1 eV at 1/e of its height. The conductivity is averaged over the axes. The structure is VASP's relaxed one, with no thermal motion, so the temperature enters only by the Fermi function. Spin–orbit coupling, localisation beyond the cell, and a real sample's impurities, voids and surfaces are left out.", "known_error": "It narrowly missed our bar on 93 measured amorphous metals with under 40% of Mn, Fe and Co. It was about 10% low on average, and the root-mean-square error of the logarithm was 26% (32% among films), against 53% for one constant. By a split made afterwards, the 71 that are based on transition metals give 21% against 28%, with 83% of clearly different pairs in the right order, where our bar is 85%. All ten that measure over 300 µΩ cm came out at 0.4 to 0.7 of that. Only one of the 93 held nitrogen, and none was a boride or phosphide of an early transition metal.", "at_300_k_microohm_cm": 189.0, "at_other_broadenings_microohm_cm": {"0.05 eV": 189.0, "0.2 eV": 185.0, "0.4 eV": 173.0}, "notes_on_the_results": {"cautions": ["Among the checked alloys that were calculated at 100 to 200 µΩ cm, one constant did as well as this method (22%), so a small difference from another such alloy may not be real."]}}, "density_of_states": {"method": "Our sums over the same levels, in r²SCAN without spin, by our plane-wave PAW DFT code, each broadened by exp(−x²/s²) with s = 0.15 eV, and counting both spins.", "known_error": "It wasn't checked against measurements. A measured Sommerfeld coefficient is larger than the bare one, by the electrons' coupling to vibrations and spins.", "at_the_fermi_level_per_ev_and_atom": 1.0}, "run_times": ["r²SCAN ground state and Kubo–Greenwood sums in our DFT code (100 atoms): 265 s on 16 vCPUs (AMD EPYC)."]}